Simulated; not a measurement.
{"title": "A matched pair for the selective deposition of Ru: Ru(tmm)(CO)₃, with aniline as the inhibitor, on TiN(100) and on SiO₂", "precursor": "Ru(tmm)(CO)₃ [tricarbonyl(trimethylenemethane)ruthenium]", "inhibitor": "aniline", "co-reactant": "H₂ [hydrogen]", "series": ["Selective deposition: Ru(tmm)(CO)₃ [tricarbonyl(trimethylenemethane)ruthenium], after aniline, on two surfaces. The first is each member in turn, and the second is amorphous SiO₂ with 4.1 OH per nm²", "Selective deposition: each precursor, after aniline, on two surfaces. The first is bare TiN(100), and the second is amorphous SiO₂ with 4.1 OH per nm²", "Selective deposition: Ru(tmm)(CO)₃ [tricarbonyl(trimethylenemethane)ruthenium], after each inhibitor, on two surfaces. The first is bare TiN(100), and the second is amorphous SiO₂ with 4.1 OH per nm²"], "method": "Plane-wave PAW DFT, on periodic slabs. Learned potentials quenched any glass and proposed the poses and paths, and r²SCAN+rVV10 refined the lowest, so it gives the structures, bond lengths and charges. The other functionals' energies are single points on those structures, with hybrids only where the slab has a gap. A lower pose or path may exist, and only a few sorts of first reaction were searched. On a layer those were up to three sorts at what is left of the surface, and one attack on the inhibitor.", "known_errors": "Such calculations failed our test of whether they predict a measured selectivity. A kinetic rule, which we fixed beforehand, turned their energies into a call of growth on one surface, on the other, or with no selectivity. It was right for 22 of 50 published cases (44%), where always saying “no selectivity” is right for 25. Of the 25 selective cases it got 6 and had 3 backwards, and it called 9 of the other 25 selective. Where all the functionals agreed it was right for 19 of 38. On 24 further cases it got 11, as does that same guess. This tests the slabs, the energies and that rule together, and says nothing of any one energy's accuracy. The simpler comparisons of rates that are given here weren't tested themselves, and neither they nor the methods' agreement should be read as a forecast of whether or where a film grows. Each surface is one small, ideal patch, which is taken to stay as it is. A rate is that of the most reactive site that was found, however scarce, so a face with few such sites can seem as reactive as one with many. Steps, grain boundaries, dirt, later reactions, the precursor's decomposition in the gas and the growth of nuclei are left out, so a ratio of first steps' rates isn't a film's selectivity. This method's transition states missed our check against measurements: r²SCAN+rVV10 put 18 of 19, mostly of small molecules on silicon and metals, lower against the gas than experiments do, and was off by 0.38 eV on average (76% of their mean size, or 3.7 decades in a rate at 250 °C), and rev-vdW-DF2 by 0.30 eV (59%). A second check judged r²SCAN+rVV10's mean errors by pass marks that we fixed beforehand. Its measurements are mostly of small molecules, and its desorptions mostly of weakly bound ones, near 200 K. The 55 free-energy barriers to desorption from metals were 22% off, mostly too high, which passes, but is no better than guessing one value for all (rev-vdW-DF2 was 30% off, mostly too low, and misses). Without Au and Ag r²SCAN+rVV10's error is 32%, which would miss. The 31 on bare oxides and graphite were 18% off, which passes (rev-vdW-DF2 was 29% off, and misses). The 20 prefactors of desorption were 1.5 decades off, mostly too high, which only just passes, but is no better than guessing one value for all. The 16 free-energy barriers to a first reaction on metals were 26% off, mostly too low, which misses (rev-vdW-DF2 was 26% off, mostly too low, and misses). The 14 free-energy barriers to a layer's decomposition on metals were 51% off, mostly too high, which misses, and is no better than guessing one value for all (rev-vdW-DF2 was 50% off, and misses). The worst was four times too high, in a perfect layer that left its fragments no free site, and 3 more layers gave no value. The 10 chances that a precursor reacts at a collision were 4.2 decades off, too high in 8, which misses, and is no better than guessing one value for all (rev-vdW-DF2 was 4.0 decades off, too high in 8, and misses). About half of those references are our estimates from the dose that saturates a face, whereas the calculation is for its best site. The 12 chances that H₂ or CH₄ reacts at a collision with a metal were 1.6 decades off, too high in 12, which passes (rev-vdW-DF2 was 1.0 decades off, too high in 10, and passes). The 43 full layers' densities were 27% off, which misses. On metals the outcome was right for 42 of 43 molecules that react on heating, and 18 of 27 that leave whole, which misses. Another 5 of its slowest cases hadn't ended. No rate was checked for a precursor of Mo, Ru or Hf, on a native oxide, or for any precursor on a layer. The SiO₂ slab isn't in its lowest form. The values here count from the slab as it was prepared, unless they say otherwise.", "definitions": "Energies are electronic ones, in eV, with no zero-point term. A binding energy, a top and a reaction energy count from the surface and the molecule apart, and are negative where they lie lower. A reaction's top is its highest saddle, or what stands in for one, and its products may lie higher still. Its barrier is that top above the whole molecule's bound state, as it's given. No barrier was searched between that state and the gas or a path's start, so the desorption barrier is taken as the binding's size. A reaction's values are those of the site where its path was followed, and its product may lie lower at another. A table of the fastest reaction's rates takes each method's own fastest at each temperature. But on a layer each reaction's way in from the gas was followed too, and gives the top where it's the harder step. A layer's loss counts from the intact layer, with any co-reactant apart. It's that of one of the better-held molecules, so a weaker one may go sooner, and the last ones later. A method that has no value for it is given r²SCAN+rVV10's in the fates. Those and the uptakes are a freshly dosed layer's, before any co-reactant. A star marks what is bound to the surface, and ·H a molecule or ligand that has taken up a hydrogen.", "rates": {"about": "Rates are by transition-state theory, from each named method's energies on r²SCAN+rVV10's structures, with a value for each temperature. The spread is the range of the methods' logarithms. rev-vdW-DF2 and optB88-vdW are close kin, so their agreement shows little. Gases are ideal, with their translation, rigid rotation, symmetry number and spin. Calculated vibrations are r²SCAN+rVV10's harmonic ones, of the whole molecule and of the surface's light atoms that it engages. A small imaginary one counts as real, and any under 50 cm⁻¹ is raised to that. Estimated vibrations come from a rule of ours, which turns a gas's rigid motions into soft vibrations and is fitted to calculated ones, so their prefactors are only typical ones. On 919 calculated states, most of them outside that fit, it misses the free energy's thermal part by 12% on average (about 13-fold in a rate at 280 °C), and by far more with bulky ligands, so it's shifted to match a like calculated state where there is one. For a bulky precursor that is bonded or reacting on an insulator's layer, that shift instead comes from fits of ours to how tightly its structure is held, made on about 4,000 calculated states. With each face left out in turn, they miss those states' thermal part by 5% on average (about threefold in a rate at 250 °C). They're less sure in the most crowded states, and at a top that is no saddle. On a conductor's layer the same fits are used, and are less sure, since they were made on insulators. They're corrected there by half of their mean miss on the clean face, for that precursor or else for others. Every site is taken to cover 0.2 nm², to match the calculated one, to ignore its neighbours and to trap each molecule that strikes it while it's empty. Desorption follows from that by detailed balance. “At once” marks a constant over kT/h, about 10¹³ s⁻¹, where this theory fails and no spread is given. A reaction's rate is how fast an unreacted site is converted for good, if that were its only reaction. A product can fall back until its by-product leaves, or until a further step uses it up, which is assumed to take a second. Only the time that a site spends unreacted is counted, so a rate can exceed that step's. A layer's group that leaves as a molecule counts as lost only once it's in the gas. An H atom that splits off an arriving molecule on a metal is assumed not to return. The rate includes the wait for a molecule, so it can't exceed the collisions, and methods that all reach that limit may still differ on the barrier. Tunnelling, other conformers and a weakly bound molecule's free gliding are left out, so the spread isn't the whole error. These are single steps on an ideal face, and not rates of growth.", "celsius": [150, 250, 350], "pressures_Pa": {"precursor": 10, "inhibitor": 100, "co-reactant": 100}}, "surfaces": {"TiN(100)": {"is": "bare TiN(100)", "work_function_eV": {"r²SCAN+rVV10": 2.79}}, "SiO₂": {"is": "amorphous SiO₂ with 4.1 OH per nm²", "note": "This is one patch of 1.5 nm² of one glass, whose sites differ from each other and from other patches'. It has strained small rings, and hollows about 5 Å deep.", "its_form_here": "These are the values of another form of the surface, 0.02 eV below the prepared one in r²SCAN+rVV10, to which it relaxed once a molecule was taken off.", "slab's_band_edges_from_the_vacuum_eV": {"r²SCAN+rVV10": {"highest_filled": -7.92, "lowest_empty": -1.73}, "HSE06-D3(BJ)": {"highest_filled": -8.86, "lowest_empty": -1.55}}}}, "precursor_on_the_clean_surfaces": {"TiN(100)": {"cell": "1.16 nm², 104 atoms before the gas, 3×3 k-points and 540 eV", "whole_molecule": {"held_by": "2 bonds between its C and the face's Ti and 3 bonds between its O and the face's Ti", "shortest_distances_Å": {"its C to the face's Ti": 2.13, "its O to the face's Ti": 2.13}, "its_most_stretched_bond": "C–O, by 8%", "bader_charge_of_the_bound_molecule_e": -1.15, "binding_energy_eV": {"r²SCAN+rVV10": -1.53, "rev-vdW-DF2": -1.04, "optB88-vdW": -1.26, "spread": "0.49 eV (32%)"}, "vibrations": "calculated", "desorption": {"log10_prefactor_per_second_at_250_C": 19.3, "log10_rate_constant_per_second": {"r²SCAN+rVV10": [1.7, 7.4], "rev-vdW-DF2": [7.6, 9.9, 11.4], "optB88-vdW": [5.0, 7.8, 9.6]}}}, "fastest_reaction_by_r²SCAN+rVV10_at_250_C": {"equation": "Ru(tmm)(CO)₃ → Ru(tmm)(CO)₂* + CO*", "doubts": ["Some of these results are doubtful; see the notes after them."], "sort": "scission of its Ru–CO bond", "lengths_at_its_top_Å": {"Ru–C, parting": 2.74}, "bader_charge_of_the_gas's_atoms_at_its_end_e": -1.15, "reaction_energy_eV": {"r²SCAN+rVV10": -1.75, "rev-vdW-DF2": -1.32, "optB88-vdW": -1.57, "spread": "0.43 eV (25%)"}, "vibrations": "calculated", "log10_prefactor_per_second_at_250_C": 13.1, "notes_on_the_results": {"doubts": ["By r²SCAN+rVV10 at 250 °C its product mostly falls back, so its rate rests on the assumed further step, and would be higher if that is quicker, as when its parts move apart on the metal or one of them desorbs.", "Its reaction energy is that of a lower form of the product, to which no way was calculated."]}}, "other_reactions": [{"equation": "Ru(tmm)(CO)₃ → RuC₇H₆O₃*, with new covalent bonds", "r²SCAN+rVV10": {"reaction_energy_eV": -1.32}, "notes_on_the_results": {"doubts": ["At 250 °C its product mostly falls back."]}}, {"equation": "Ru(tmm)(CO)₃ → C₇H₅O₃Ru* + H*, by C–H scission, with the H going to the face's N", "r²SCAN+rVV10": {"reaction_energy_eV": 0.11}, "notes_on_the_results": {"doubts": ["At 250 °C its product mostly falls back."]}}]}, "SiO₂": {"cell": "1.45 nm², 101 atoms before the gas, 1×1 k-points and 540 eV", "whole_molecule": {"held_by": "1 hydrogen bond between its O and the face's H", "shortest_distances_Å": {"its O to the face's H": 2.04}, "bader_charge_of_the_bound_molecule_e": 0.04, "binding_energy_eV": {"r²SCAN+rVV10": -0.86, "rev-vdW-DF2": -0.73, "optB88-vdW": -1.06, "HSE06-D3(BJ)": -0.93, "ωB97M-V": -0.89, "spread": "0.33 eV (38%)"}, "vibrations": "calculated", "desorption": {"log10_prefactor_per_second_at_250_C": 17.6, "log10_rate_constant_per_second": {"r²SCAN+rVV10": [8.8, 10.5, 11.6], "rev-vdW-DF2": [10.3, 11.7, 12.7], "optB88-vdW": [6.3, 8.5, 9.9], "HSE06-D3(BJ)": [7.9, 9.8, 11.0], "ωB97M-V": [8.4, 10.2, 11.4], "spread": [4.0, 3.2, 2.8]}}}, "fastest_reaction_by_r²SCAN+rVV10_at_250_C": {"equation": "O–H* + Ru(tmm)(CO)₃ → O–Ru(CO)₃(tmm·H)*", "doubts": ["Some of these results are doubtful; see the notes after them."], "sort": "addition of the face's O–H to its tmm ligand and its Ru", "lengths_at_its_top_Å": {"O–H, parting": 1.51, "H–C, forming": 1.3, "Ru–O, forming": 3.41}, "bader_charge_of_the_gas's_atoms_at_its_end_e": 0.73, "reaction_energy_eV": {"r²SCAN+rVV10": -1.23, "rev-vdW-DF2": -1.05, "optB88-vdW": -1.39, "HSE06-D3(BJ)": -1.19, "ωB97M-V": -1.33, "spread": "0.34 eV (28%)"}, "vibrations": "calculated", "log10_prefactor_per_second_at_250_C": 12.0, "notes_on_the_results": {"doubts": ["By r²SCAN+rVV10 at 250 °C its product mostly falls back, so its rate rests on the assumed further step, and would be higher if that is quicker.", "Its reaction energy is that of a lower form of the product, to which no way was calculated."]}}, "other_reactions": [{"equation": "Ru(tmm)(CO)₃ → Ru(tmm)(CO)₂* + CO", "doubts": ["Some of these results are doubtful; see the notes after them."], "r²SCAN+rVV10": {"reaction_energy_with_the_by_product_in_the_gas_eV": 0.93}, "notes_on_the_results": {"doubts": ["Its saddle is very loose, or another motion's."]}}]}}, "inhibitor_on_the_clean_surfaces": {"TiN(100)": {"cell": "1.16 nm², 104 atoms before the gas, 3×3 k-points and 510 eV", "whole_molecule": {"held_by": "1 bond between its N and the face's Ti", "shortest_distances_Å": {"its N to the face's Ti": 2.37}, "bader_charge_of_the_bound_molecule_e": -0.05, "binding_energy_eV": {"r²SCAN+rVV10": -1.35, "rev-vdW-DF2": -1.16, "optB88-vdW": -1.31, "spread": "0.19 eV (14%)"}, "vibrations": "calculated", "desorption": {"log10_prefactor_per_second_at_250_C": 17.6, "log10_rate_constant_per_second": {"r²SCAN+rVV10": [2.8, 5.7, 7.6], "rev-vdW-DF2": [5.0, 7.5, 9.1], "optB88-vdW": [3.2, 6.0, 7.9], "spread": [2.2, 1.8, 1.5]}}}, "fastest_reaction_by_r²SCAN+rVV10_at_250_C": {"equation": "aniline → NHPh* + H*, by N–H scission, with the H going to the face's N", "doubts": ["Some of these results are doubtful; see the notes after them."], "sort": "scission of its N–H bond at the face's N", "lengths_at_its_top_Å": {"N–H, parting": 1.37, "H–N, forming": 1.25}, "bader_charge_of_the_gas's_atoms_at_its_end_e": -0.31, "reaction_energy_eV": {"r²SCAN+rVV10": -0.71, "rev-vdW-DF2": -0.42, "optB88-vdW": -0.57, "spread": "0.29 eV (41%)"}, "vibrations": "calculated and estimated", "log10_prefactor_per_second_at_250_C": 12.7, "notes_on_the_results": {"doubts": ["By r²SCAN+rVV10 at 250 °C its H could return within a second, so its rate holds only if that H is carried off."]}}, "other_reactions": [{"equation": "aniline → C₆H₆N* + H*, by C–H scission, on the face's metal atoms", "doubts": ["Some of these results are doubtful; see the notes after them."], "r²SCAN+rVV10": {"reaction_energy_eV": -0.55}, "notes_on_the_results": {"doubts": ["Its reaction energy is that of a lower form of the product, to which no way was calculated."]}}, {"equation": "aniline → C₆H₆N* + H*, by C–H scission, with the H going to the face's N", "r²SCAN+rVV10": {"reaction_energy_eV": -0.03}, "notes_on_the_results": {"doubts": ["At 250 °C its product mostly falls back."]}}]}, "SiO₂": {"cell": "1.45 nm², 101 atoms before the gas, 1×1 k-points and 540 eV", "whole_molecule": {"held_by": "1 hydrogen bond between its N and the face's H", "shortest_distances_Å": {"its N to the face's H": 1.73}, "bader_charge_of_the_bound_molecule_e": 0.11, "binding_energy_eV": {"r²SCAN+rVV10": -1.13, "rev-vdW-DF2": -1.03, "optB88-vdW": -1.3, "HSE06-D3(BJ)": -1.16, "ωB97M-V": -1.17, "spread": "0.27 eV (24%)"}, "vibrations": "calculated", "desorption": {"log10_prefactor_per_second_at_250_C": 17.4, "log10_rate_constant_per_second": {"r²SCAN+rVV10": [7.5, 9.0], "rev-vdW-DF2": [6.3, 8.5, 9.9], "optB88-vdW": [5.8, 7.7], "HSE06-D3(BJ)": [7.2, 8.8], "ωB97M-V": [7.1, 8.7]}}}, "fastest_reaction_by_r²SCAN+rVV10_at_250_C": {"equation": "OH* + aniline → NHPh* + H₂O", "doubts": ["Some of these results are doubtful; see the notes after them."], "sort": "condensation of its N–H with the face's O–H group", "lengths_at_its_top_Å": {"N–H, parting": 1.34, "O–H, parting": 1.34, "Si–N, forming": 1.85, "H–O, forming": 1.18}, "desorption_barrier_of_the_by_product_eV": {"r²SCAN+rVV10": 0.5, "rev-vdW-DF2": 0.38, "optB88-vdW": 0.46, "HSE06-D3(BJ)": 0.39, "ωB97M-V": 0.47, "spread": "0.12 eV (24%)"}, "vibrations": "calculated", "log10_prefactor_per_second_at_250_C": 11.8, "notes_on_the_results": {"doubts": ["An approximate top stands in for its transition state, so its rate is rough.", "Its top is a saddle that a separate search of ours found, and wasn't converged again here."]}}, "other_reactions": [{"equation": "aniline → NHPh* + H*, by N–H scission, opening one of the face's Si–O bonds", "r²SCAN+rVV10": {"reaction_energy_eV": -0.46}, "notes_on_the_results": {"doubts": ["At 250 °C its product mostly falls back."]}}]}}, "inhibitor_layers": {"TiN(100)": {"form": "a layer of C₆H₆N from aniline, held by N–Ti bonds (aniline → C₆H₆N* + ½ H₂)", "doubts": ["Some of these results are doubtful; see the notes after them."], "molecules_in_the_cell": 8, "height_Å": 6.5, "bonds_to_the_face": {"N–Ti": {"for_each_molecule": 1.0, "mean_Å": 1.97}}, "share_of_the_face_hidden_from_above": 0.92, "widest_opening_from_above_Å": 0.9, "widest_opening_with_one_missing_Å": 2.0, "energy_of_adding_the_first_eV": {"r²SCAN+rVV10": -1.27, "rev-vdW-DF2": -0.99, "optB88-vdW": -1.19, "spread": "0.28 eV (22%)"}, "loss_by_H₂": {"equation": "C₆H₆N* + H₂ → aniline + H*", "note": "In r²SCAN+rVV10 its top is crossed far faster than this, and the rate is set by the escape of what leaves.", "reaction_energy_with_the_by_product_adsorbed_eV": {"r²SCAN+rVV10": -0.02, "rev-vdW-DF2": 0.06, "optB88-vdW": 0.09, "spread": "0.11 eV"}, "reaction_energy_with_the_by_product_in_the_gas_eV": {"r²SCAN+rVV10": 1.66, "rev-vdW-DF2": 1.6, "optB88-vdW": 1.86, "spread": "0.26 eV (16%)"}, "vibrations": "calculated", "log10_rate_per_molecule_per_second": {"r²SCAN+rVV10": [-11.3, -7.4, -4.8], "rev-vdW-DF2": [-10.7, -6.9], "optB88-vdW": [-13.8, -9.4, -6.5]}}, "notes_on_the_results": {"doubts": ["The program warned of the cell with 4 molecules (density in vacuum).", "The program warned of the cell with 5 molecules (density in vacuum).", "The program warned of the cell with 6 molecules (density in vacuum).", "The program warned of the cell with 7 molecules (density in vacuum).", "The program warned of the cell with 8 molecules (density in vacuum).", "The program warned of the cell with 9 molecules (density in vacuum).", "The program warned of the layer with a hole (density in vacuum)."]}}, "SiO₂": {"form": "a layer of C₆H₆N from aniline, held by N–Si bonds, in place of some of the face's OH (aniline + OH* → C₆H₆N* + H₂O)", "molecules_in_the_cell": 5, "molecules_per_nm2": 3.4, "bonds_to_the_face": {"N–Si": {"mean_Å": 1.7}}, "hydrogen_bonds": {"the face's O–H to its N": {"for_each_molecule": 0.2, "mean_Å": 1.78}, "its N–H to the face's O": {"for_each_molecule": 0.2, "mean_Å": 2.17}}, "share_of_the_face_hidden_from_above": 0.81, "widest_opening_from_above_Å": 3.2, "widest_opening_with_one_missing_Å": 4.3, "energy_of_adding_the_first_eV": {"r²SCAN+rVV10": 0.11, "rev-vdW-DF2": 0.12, "optB88-vdW": -0.07, "HSE06-D3(BJ)": -0.05, "ωB97M-V": 0.0, "spread": "0.19 eV (173%)"}, "notes_on_the_results": {"doubts": ["By r²SCAN+rVV10 this form wouldn't be taken up in 100 s at 100 Pa and then stay for a second, between 100 and 300 °C, so the layer may not form.", "At 200 °C, with the inhibitor at 100 Pa and what it gives off at 0.1 Pa, this layer's free energy is about 0.4 eV a cell above that of a layer of 1 molecule, by r²SCAN+rVV10 and a lone molecule's thermal terms. So it would fill only with more of the inhibitor, or less of that gas."]}}}, "precursor_on_a_full_layer": {"TiN(100)": {"cell": "1.78 nm², with 264 atoms in the slab and its layer, 2×2 k-points and a cutoff of 540 eV", "not_searched": ["The clean face's reaction Ru(tmm)(CO)₃ → C₇H₅O₃Ru* + H*, by C–H scission, with the H going to the face's N wasn't searched here.", "The clean face's reaction Ru(tmm)(CO)₃ → RuC₇H₆O₃*, with new covalent bonds wasn't searched here."], "whole_molecule": {"held_by": "no bond or hydrogen bond, going by distances", "shortest_distances_Å": {"its C to an inhibitor's H": 2.74}, "height_of_its_Ru_above_the_undisturbed_layer's_highest_heavy_atom_Å": 3.7, "bader_charge_of_the_bound_molecule_e": -0.01, "binding_energy_eV": {"r²SCAN+rVV10": -0.42, "rev-vdW-DF2": -0.35, "optB88-vdW": -0.53, "spread": "0.18 eV (43%)"}, "vibrations": "estimated", "desorption": {"log10_rate_constant_per_second": {"r²SCAN+rVV10": ["at once", "at once", "at once"], "rev-vdW-DF2": ["at once", "at once", "at once"], "optB88-vdW": [12.5, "at once", "at once"]}}}}, "SiO₂": "It wasn't calculated, since this layer isn't shown to stay at any of these temperatures, by any of the methods."}, "precursor_on_a_layer_with_one_molecule_missing": {"TiN(100)": {"cell": "1.78 nm², with 251 atoms in the slab and its layer, 2×2 k-points and a cutoff of 540 eV", "not_searched": ["The clean face's reaction Ru(tmm)(CO)₃ → C₇H₅O₃Ru* + H*, by C–H scission, with the H going to the face's N wasn't searched here.", "The clean face's reaction Ru(tmm)(CO)₃ → RuC₇H₆O₃*, with new covalent bonds wasn't searched here."], "whole_molecule": {"held_by": "bonding of its O to the face's Ti and hydrogen bonding of its O to an inhibitor's H", "shortest_distances_Å": {"its O to an inhibitor's H": 2.2, "its O to the face's Ti": 2.32}, "height_of_its_Ru_above_the_undisturbed_layer's_highest_heavy_atom_Å": -1.5, "bader_charge_of_the_bound_molecule_e": -0.11, "binding_energy_eV": {"r²SCAN+rVV10": -0.44, "rev-vdW-DF2": -0.15, "optB88-vdW": -0.57, "spread": "0.42 eV (95%)"}, "vibrations": "estimated", "desorption": {"log10_rate_constant_per_second": {"r²SCAN+rVV10": ["at once", "at once", "at once"], "rev-vdW-DF2": ["at once", "at once", "at once"], "optB88-vdW": [12.8, "at once", "at once"]}}}, "other_reactions": [{"equation": "[C₆H₆N]* + Ru(tmm)(CO)₃ → [C₆H₆N]Ru(tmm)(CO)₂* + CO, where the inhibitor's group is in square brackets", "doubts": ["Some of these results are doubtful; see the notes after them."], "r²SCAN+rVV10": {"reaction_energy_with_the_by_product_in_the_gas_eV": 0.98}, "notes_on_the_results": {"doubts": ["Its saddle wasn't followed down to the reactants and the products."]}}]}, "SiO₂": "It wasn't calculated, since this layer isn't shown to stay at any of these temperatures, by any of the methods."}, "comparison": {"about": "These are calculated steps on ideal slabs, and no forecast of whether or where a film grows, even where the methods agree. A rule that we built on such steps called 22 of 50 published cases of selective deposition rightly (44%), where always saying “no selectivity” gets 25. What follows comes from the same states as the rates above. The precursor's uptake is how often an empty site gains it for at least a second. Where the bound molecule stays that long, every collision is assumed to count, less any that a calculated saddle before that state turns back. Otherwise it's the collisions times the chance of its likeliest reaction that leaves its central atom there. It has a range where a product can fall back or carry that atom off, or where the whole molecule, if it ignored its neighbours, would fill most sites but leaves within a second, as the further step that uses that state up takes a second or no time. Where r²SCAN+rVV10 has a by-product leave within that second, its calculated exit is the further step, and gives no range. By our own criterion the inhibitor stays where a lone molecule takes the layer's form within 100 s at 100 Pa, and then can't return to the gas within a second. A form that loses an H to a metal, or an acidic one to a bare metallic nitride's N or a metal's adsorbed O (whose hop to the metal is assumed), stays instead unless it's over 0.2 eV uphill in free energy, with that H adsorbed or gone as H₂ at 0.1 Pa, and always where we lack the H's energy. The layer is then taken to be complete, unless heat removes one of its molecules, or takes one over the top of a scission on a metal (other than a β hydrogen's), within a second, which may only thin it, and the precursor then has no rate. Nor has it where a form that wouldn't last crosses such a top, or loses one of two fragments other than H, sooner than it returns to the gas. Otherwise, where no form stays the surface is taken to be clean, though a few molecules may still break there, and where only another form does, whose layer wasn't calculated, the precursor has no rate. A layer is full by our own cut-off on what a further molecule gains, and a missing molecule's site is as it was before the inhibitor came. Further bonds, cross-links and reactions of a molecule's leftover ligands are left out, and only a few sorts of loss were searched. A form that has given off a by-product is assumed not to return, though on a hydroxylated oxide it might, by taking a neighbouring OH's proton.", "the_inhibitor's_fate": {"TiN(100)": {"note": "These leave out its decomposition, which has no calculated rate.", "r²SCAN+rVV10": ["stays unless it decomposes", "stays unless it decomposes", "stays unless it decomposes"], "rev-vdW-DF2": ["stays unless it decomposes", "stays unless it decomposes", "stays unless it decomposes"], "optB88-vdW": ["stays unless it decomposes", "stays unless it decomposes", "stays unless it decomposes"]}, "SiO₂": {"r²SCAN+rVV10": ["reacts too slowly to stay", "reacts too slowly to stay", "reacts too slowly to stay"], "rev-vdW-DF2": ["reacts too slowly to stay", "reacts too slowly to stay", "reacts too slowly to stay"], "optB88-vdW": ["reacts too slowly to stay", "reacts too slowly to stay", "reacts too slowly to stay"], "HSE06-D3(BJ)": ["reacts too slowly to stay", "reacts too slowly to stay", "reacts too slowly to stay"], "ωB97M-V": ["reacts too slowly to stay", "reacts too slowly to stay", "reacts too slowly to stay"]}}, "log10_of_the_precursor's_uptake_on_TiN(100)_over_that_on_SiO₂": {"without the inhibitor": {"r²SCAN+rVV10": [7.6, "6.8 to 8.0", "3.2 to 9.5"], "rev-vdW-DF2": ["5.3 to 7.1", "2.6 to 7.3", "0.3 to 8.0"], "optB88-vdW": [4.2, "1.8 to 5.7", "-0.4 to 6.8"], "spread": [3.4, 5.0]}}, "at_250_C": {"the inhibitor": "By r²SCAN+rVV10, on TiN(100) the inhibitor stays unless it decomposes, and on SiO₂ it reacts too slowly to stay. On TiN(100) the layer's form lasts only if the H that it loses is carried off. On TiN(100) no rate is given for the layer's loss by heat. On SiO₂ the inhibitor would react in about 10^4.9 s, so a longer dose or a slightly lower barrier would leave some of it. On SiO₂ the inhibitor's own barrier is rough, as its top is no saddle.", "without the inhibitor": "By r²SCAN+rVV10, on TiN(100) the precursor is taken up by reacting (Ru(tmm)(CO)₃ → Ru(tmm)(CO)₂* + CO*), at about 10^3 s⁻¹, or at about 10^4 s⁻¹ if the product of another path (Ru(tmm)(CO)₃ → RuC₇H₆O₃*, with new covalent bonds), which can fall back, is used up at once. On SiO₂ the precursor is taken up by reacting (O–H* + Ru(tmm)(CO)₃ → O–Ru(CO)₃(tmm·H)*), at about 10^-4 s⁻¹. Its calculated uptake is at least tenfold faster on TiN(100) by all 3 methods."}}, "run_times": {"about": "Measured hours of all the calculations that this pair draws on, most of which other records share. A card is a GPU.", "programs": ["dft", "dft", "PET-MAD-S 1.6.0", "simple-dftd3 1.7"], "r²SCAN+rVV10": {"core_hours": 1440.32}, "rev-vdW-DF2": {"core_hours": 167.11}, "optB88-vdW": {"core_hours": 162.4}, "HSE06-D3(BJ)": {"core_hours": 3.92, "card_hours": 0.13}, "ωB97M-V": {"core_hours": 11.46, "card_hours": 0.27}, "searches, and other runs": {"core_hours": 702.56, "card_hours": 0.28}}}